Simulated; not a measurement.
{"formula": "SbP2O6", "space_group": "Cmcm", "property": "surface energy and work function", "of": {"face": "(1 1 0)", "termination": "SbO, with O at 0.18 Å beneath it as cut"}, "method": {"name": "r²SCAN on a slab", "program": "dft", "known_error": "In our r²SCAN tests, work functions were 0.2 eV too low on average and up to 0.7 (37 faces of 16 crystals), and five elements' mean surface energies within 21% of measurement; compounds' are untested."}, "notes": ["The surface stress is rough: in our test on one face of a metal, it went from 0.8 to 1.9 N/m with the mesh and the thickness.", "The cut breaks 5.6 Sb–O (2.37 Å) bonds per nm², for the two new faces together.", "The slab is bare and stoichiometric. A learned potential (PET-OMat) chose its cut and starting positions, from which r²SCAN relaxed it. A reconstruction may have been missed, and no other thickness was tried.", "The values leave out spin–orbit coupling."], "caution": "The crystal's structure or ground state is in some doubt; see the notes after the results.", "values": {"surface_energy_J_per_m2": 0.44, "work_function_eV": 3.97, "tensile_surface_stress_averaged_over_directions_N_per_m": 1.6, "outer_atoms_move_out_from_slab_middle_A": {"Sb": -0.08, "O": 0.07}}, "structure": {"cell": {"a": 11.105, "b": 8.945, "c": 5.031}, "sites": [["Sb", "4c", 0, 0.0867, 0.25], ["P", "8g", 0.1978, 0.413, 0.25], ["O", "8e", 0.3587, 0, 0], ["O", "8g", 0.1446, 0.2597, 0.25], ["O", "8g", 0.1689, 0.9242, 0.25]], "relaxed_in": "r²SCAN", "starting_structure": "a calculated one from the Alexandria database", "slab": {"atoms": 36, "thickness_A": 13.9, "surface_cell": {"a": 5.03, "b": 7.13, "gamma": 90.0}}}, "ground_state": {"method": "r²SCAN", "program": "dft", "energy_above_hull_meV_per_atom": 95, "magnetic_order": "none"}, "notes_on_the_results": {"notes": ["Another cut of this face gives 0.31 J/m².", "The remaining notes are on the crystal's structure and ground state.", "The ground state's bands, in r²SCAN, touch or overlap only slightly, and that functional can close a real gap."]}, "run_times": {"this_property": ["The learned potential PET-OMat, first guess at the structure, which DFT may not use (18 atoms): 8 s on 4 vCPUs (AMD EPYC).", "The learned potential PET-OMat, screening and relaxations of candidate slabs, 4 runs: from 2.5 min (at most 112 atoms, 1 face) to 12 min (at most 112 atoms, 12 faces) on 16 vCPUs (AMD EPYC), summing to 30 min.", "r²SCAN relaxation in a fixed cell, 4 runs (cell with vacuum): from 35 s (36 atoms, 48 k-points, 9 steps) to 2.7 min (54 atoms, 30 k-points, 8 steps) on 16 vCPUs, summing to 7.0 min.", "r²SCAN single point, 7 runs: from 31 s (18 atoms, 880 k-points) to 1.7 min (72 atoms, 42 k-points, cell with vacuum) on 16 vCPUs, summing to 7.3 min.", "r²SCAN single point with band energies, 2 runs (cell with vacuum): 69 s (36 atoms, 88 k-points, bands at 22 k-points) and 2.3 min (54 atoms, 56 k-points, bands at 20 k-points) on 16 vCPUs (Intel Xeon).", "Together these used 13 vCPU-hours.", "These runs were for 4 cuts of its faces together."]}}